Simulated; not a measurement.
{"film": "amorphous In–Ga–Zn oxide (In:Ga:Zn = 2:1:2)", "defect": "one N in place of an O", "series": "N atoms in place of O in amorphous In–Ga–Zn oxide (In:Ga:Zn = 2:1:2), from site to site", "method": "Plane-wave PAW DFT in our DFT code, at the one k-point (¼, ¼, ¼) and at the film's own fixed lattice. r²SCAN found the structures, with the middle of a smooth cutoff at 330 eV in the searches and then at 540 eV. HSE06, DD-PBE0 and HISS are single points at those structures, at 510 eV. DD-PBE0 has 1/ε∞ = 0.265 of exact exchange, by the film's calculated ε∞, and HISS is a double range-separated hybrid. An even number of electrons was relaxed without spin, and then tested for a lower magnetic state in r²SCAN, but not in the hybrids. \"HSE06, relaxed\" is no single point, but has each structure converged again in HSE06. At each charge DFT relaxed starting structures about the site. Where a first round of those gave a form of the wanted sort, with an even number of electrons, a learned potential proposed more. The lowest form of that sort was taken, which needn't be the lowest in the cell. Where hops were searched, it then settled, step by step, into any lower minimum that it reaches with its charge kept, either over less than 0.2 eV or, if that minimum is no hop away, by a way no higher than its lowest hop. The film wasn't annealed about it. At −1 it's the ion N³⁻ at the chosen O's site, or within 2.5 Å of it. At 0 that N has one hole, and at +1 it's bonded to a neighbouring O, wherever the two then lie. A lone N with two holes, or one that is bonded to several O, wasn't searched. A single hole counts as trapped if two atoms have at least 0.45 of its spin in r²SCAN, by Hirshfeld's moments. r²SCAN tends to spread a hole, and to distort the film too little about it. It may find none where a hybrid would, and the hybrids' single points may bind one too weakly. That, or a missed form, would make the correlation energy U too low. A formation energy has the Fermi level at the same method's conduction edge, counts N from ½N₂ and O from ½O₂ at rest, and has Kumagai and Oba's correction for a charge's images. A level (q/q′) is the Fermi level at which those charges' lowest forms tie. Unless they say otherwise, levels are counted from the same method's conduction edge in the perfect cell, with its atoms at rest, so a positive one is in the band. The valence edge is that cell's highest filled level, and a level under it means that the holes would rather be in the band. Two charges' forms may lie at different places, and what is calculated from both then includes the energy of that move. The edges are from a 2×2×2 mesh through Γ. Electrons that spread over more than a quarter of the atoms are the band's, and give no value. Atoms' charges and spins, lengths and harmonic wavenumbers are r²SCAN's, the last with all but the defect's own atoms held. A free energy adds the ideal gases, those atoms' modes and an O₂'s spin states, less the chosen O's three modes for each O of the film that those atoms include or replace, and no other change in the film's vibrations or edges. To see whether the glass itself had relaxed, each of r²SCAN's forms was undone and relaxed, which can miss a gain. A form one hop away wasn't, and may include one. It's the end of a hop that was recorded, and others may end lower. In, Ga and Zn count as bonded to O, F or N within 2.65, 2.35 and 2.5 Å, and to Cl within 0.35 more. Two anions are bonded within 2.1 Å, or 2.3 with Cl. A metal's count of O leaves out an added O₂. Its bond to O is broken or made if it passes that length by 0.15 Å on both sides. Coordinates are in Å from the middle of the defect's anions, or from the O that has most of a lone hole, as are a form's distances to the chosen site and to other forms. The film's change leaves out any atom that is added or taken out, with its bonds.", "film's_making": "The film is modelled by 7 cubic, periodic and stoichiometric cells of 161 atoms, with no surface and no hydrogen of their own. A learned potential cooled each from a melt, at 10 K/ps from 1,900 to 700 K, at no pressure. 1 more of this film's cells was dropped for beginning to crystallise. r²SCAN relaxed the cells to zero pressure, though a cube keeps a shear stress of about 1 GPa, and aged them: it put a vacancy (neutral, and +2) or a proton at each O, or a hydride beside each metal atom, relaxed, undid that and relaxed again, and kept any form that was over 0.04 eV lower with no O–O or metal–metal bond. A wider search can still find lower ones. A sputtered or ALD film isn't made so, and its structure may differ.", "known_errors": "At 30 sites of ten such defects in three compositions, r²SCAN's search was repeated with up to twice the starts and other random shakes. Of their 55 forms, 51 kept their energy within 0.05 eV. The other four differed by 0.3 to 0.5 eV (20 to 35% of r²SCAN's mean gap), two each way, so a search can miss a lower form. In cells four times as large, relaxed again in r²SCAN at the lower cutoff and with no new search, 55 formation energies moved by 0.13 eV, and 39 levels by 0.12 (root mean squares; both about 9% of that gap). Those of charged added O, of two holes and of two trapped electrons moved by up to 0.5. At the same structures, 16 r²SCAN levels differed in VASP by 0.04 eV, and 47 formation energies by 0.08 (root mean squares; 3 and 6% of that gap). From each method's conduction edge, 27 two-electron levels of added O, and of N, F or Cl in an O's place, lay on average 0.60 eV higher in r²SCAN than in the RPA with G₀W₀'s edge, and 0.42 higher in HSE06 (20 and 14% of G₀W₀'s gap). DD-PBE0's and HISS's differed from the RPA's by 2 and 4% of it (root mean squares).", "lab_check": "No energy or level of this defect in an amorphous film was compared with a measurement, so those and their trends with composition are unchecked. In crystals, the enthalpies of making Zn₃N₂, GaN and InN from their metals' oxides and N₂, with O₂ given off, were compared with measured ones, at 298 K and with r²SCAN's harmonic modes. HSE06's were 8% too low (0.39 eV for each N; a root mean square), which misses our bar of 0.2 eV, DD-PBE0's 8%, r²SCAN's 6% and HISS's 3%. HSE06's changes between metals were off by 22% of the measured changes, within our bar of 50%. In crystalline ZnO, the (0/−1) level's depth under the conduction edge was compared with a measured optical threshold. HSE06's was 45% too shallow (0.95 eV), which misses our bar of 0.3 eV, r²SCAN's 72%, DD-PBE0's 30% and HISS's 27%, though a threshold can overstate a level's depth. There HSE06 puts most of the neutral form's hole on N, as is observed. The level's change between oxides is unchecked. HSE06's gap of amorphous InGaZnO₄ is 21% under measured ones, and DD-PBE0's and HISS's are 8 to 9% over.", "cell": {"atoms": "In28 Ga14 Zn28 O91", "side_Å": 12.62, "film's_density_g/cm³": 6.03}, "site": "cell 3, site 140 (In2Zn2), an O that was chosen at random, apart from its cell's others", "that_O_in_the_perfect_film": {"its_metals_(and_how_many_O_each_has)": "Zn at 1.93 Å (4 O), Zn at 1.93 Å (4 O), In at 2.16 Å (6 O), In at 2.22 Å (6 O)", "Bader_charge_e": -1.28, "electron's_potential_energy_over_the_mean_at_O_eV": -0.21, "atoms_within_3.5_Å_of_it_xyz": "O 0.00 0.00 0.00; Zn 0.59 -1.78 0.43; Zn -1.23 -0.24 -1.47; In 1.44 1.60 -0.12; In -1.34 0.93 1.50; O -2.45 0.98 -0.46; O 0.22 2.34 1.67; O 1.58 -2.16 -1.23; O 2.41 0.59 1.61; O -0.16 -0.37 2.98; O 0.53 2.29 -1.96; O -2.60 -1.73 -1.02; O -0.74 -3.01 1.10; Ga 1.72 -0.61 2.88; O -2.70 -0.65 1.98; O 1.87 -2.24 1.81; O 2.97 0.94 -1.57"}, "cell's_gap_eV": {"r²SCAN": 1.2, "HSE06": 2.32, "DD-PBE0": 3.15, "HISS": 3.23, "HSE06, relaxed": 2.36}, "calculated_static_permittivity_in_the_correction": 13.2, "charges": [{"charge": "+1", "starting_structures": "33, of which 1 shared their charge with a band, or had no bond to hold it", "it_is": "N bonded to an O", "bonds": ["O–N at 1.529 Å"], "its_anions": [{"atom": "O", "its_metals_(and_how_many_O_each_has)": "Zn at 1.98 Å (4 O), In at 2.12 Å (5 O)", "Bader_charge_e": -0.88}, {"atom": "N", "its_metals_(and_how_many_O_each_has)": "Zn at 1.92 Å (3 O), Zn at 1.99 Å (3 O), In at 2.21 Å (5 O)", "Bader_charge_e": -0.87}], "from_the_chosen_site_Å": 1.87, "film's_change": {"furthest_move": "O by 0.83 Å", "move_over_0.5_Å": "2 O, 4 Zn and 1 In", "bonds_broken": "1 In–O and 3 Zn–O", "bonds_made": "1 In–O and 3 Zn–O"}, "atoms_within_3.5_Å_xyz": "O -0.64 -0.40 -0.15; N 0.64 0.40 0.15; Zn 0.47 1.55 -1.45; Zn 1.95 -0.78 0.92; Zn -2.28 0.71 -0.23; In -0.06 1.81 1.71; O -1.11 2.29 -0.31; In -0.96 -2.34 0.64; O -1.29 0.29 2.49; O -0.08 0.08 -2.84; O 0.77 -2.09 1.80; Zn 1.51 -1.06 -2.21; Zn 0.15 -0.86 3.14; O 3.02 -1.02 -0.75", "its_own_atoms'_wavenumbers_cm⁻¹": [746, 693, 516, 454, 308, 278], "highest_filled_Kohn–Sham_level,_where_it's_over_the_valence_edge_and_lies_at_the_defect,_from_the_conduction_edge_eV": {"r²SCAN": -0.55, "HSE06": -1.5, "DD-PBE0": -2.33, "HISS": -2.35, "HSE06, relaxed": -1.44}, "formation_energy_eV": {"r²SCAN": 5.68, "HSE06": 5.86, "DD-PBE0": 6.27, "HISS": 6.73, "HSE06, relaxed": 5.87}, "of_which_the_images'_correction_in_r²SCAN_eV": 0.05, "to_add_for_a_free_energy_eV": {"against": "1 bar of N₂ and 0.2 bar of O₂"}}, {"charge": "0", "starting_structures": "8, of which 1 shared their charge with a band, or had no bond to hold it", "its_anions": [{"atom": "N", "its_metals_(and_how_many_O_each_has)": "Zn at 1.91 Å (3 O), Zn at 1.93 Å (3 O), In at 2.17 Å (5 O), In at 2.25 Å (5 O)", "Bader_charge_e": -1.22, "spin": 0.56}], "atoms_with_at_least_0.1_of_the_hole's_spin": [{"atom": "N", "its_metals_(and_how_many_O_each_has)": "Zn at 1.91 Å (3 O), Zn at 1.93 Å (3 O), In at 2.17 Å (5 O), In at 2.25 Å (5 O)", "Bader_charge_e": -1.22, "spin": 0.56, "is_the_defect's_own_atom": true}, {"atom": "O", "its_metals_(and_how_many_O_each_has)": "Ga at 1.84 Å (4 O), Zn at 2.06 Å (3 O), Zn at 2.08 Å (4 O), In at 2.27 Å (5 O)", "Bader_charge_e": -1.27, "spin": 0.11, "from_the_first_Å": 2.62, "is_the_defect's_own_atom": false}], "from_the_chosen_site_Å": 0.1, "film's_change": {"furthest_move": "O by 0.40 Å"}, "atoms_within_3.5_Å_xyz": "N 0.00 0.00 0.00; Zn -1.21 -0.31 -1.44; Zn 0.51 -1.78 0.55; In 1.40 1.66 -0.05; In -1.29 0.90 1.61; O -2.40 0.98 -0.37; O 1.54 -2.14 -1.10; O 2.36 0.60 1.71; O 0.21 2.37 1.82; O 0.52 2.39 -1.91; O -0.18 -0.39 3.12; O -2.64 -1.73 -0.98; O -0.78 -3.03 1.23; O 2.91 0.95 -1.49; O -2.69 -0.68 2.01; O 1.85 -2.23 1.90; Ga 1.71 -0.62 2.99", "formation_energy_eV": {"r²SCAN": 4.8, "HSE06": 4.98, "DD-PBE0": 5.01, "HISS": 5.17, "HSE06, relaxed": 4.97}}, {"charge": "−1", "starting_structures": "24", "it_is": "a nitride ion", "its_anions": [{"atom": "N", "its_metals_(and_how_many_O_each_has)": "Zn at 1.90 Å (3 O), Zn at 1.90 Å (3 O), In at 2.09 Å (5 O), In at 2.12 Å (5 O)", "Bader_charge_e": -1.5}], "from_the_chosen_site_Å": 0.05, "film's_change": {"furthest_move": "O by 0.37 Å"}, "atoms_within_3.5_Å_xyz": "N 0.00 0.00 0.00; Zn -1.21 -0.31 -1.43; Zn 0.59 -1.74 0.47; In 1.42 1.54 -0.10; In -1.28 0.84 1.46; O -2.57 0.94 -0.50; O 1.59 -2.22 -1.20; O 0.23 2.34 1.86; O 2.45 0.57 1.73; O 0.54 2.33 -1.98; O -0.16 -0.45 3.08; O -0.73 -3.05 1.13; O -2.65 -1.79 -1.04; O -2.69 -0.73 1.95; Ga 1.73 -0.66 2.94; O 2.96 0.90 -1.58; O 1.88 -2.28 1.84", "its_own_atoms'_wavenumbers_cm⁻¹": [663, 629, 527], "highest_filled_Kohn–Sham_level,_where_it's_over_the_valence_edge_and_lies_at_the_defect,_from_the_conduction_edge_eV": {"r²SCAN": -0.64, "HSE06": -1.57, "DD-PBE0": -2.38, "HISS": -2.35, "HSE06, relaxed": -1.63}, "formation_energy_eV": {"r²SCAN": 4.2, "HSE06": 3.96, "DD-PBE0": 3.63, "HISS": 3.73, "HSE06, relaxed": 3.93}, "of_which_the_images'_correction_in_r²SCAN_eV": 0.12, "to_add_for_a_free_energy_eV": {"against": "1 bar of N₂ and 0.2 bar of O₂", "100 °C": -0.05}}], "between_the_charges'_forms_in_r²SCAN_Å": {"+1 and 0": 1.9, "+1 and −1": 1.9, "0 and −1": 0.1}, "levels_from_the_conduction_edge_eV": {"(+1/−1)": {"r²SCAN": -0.74, "HSE06": -0.95, "DD-PBE0": -1.32, "HISS": -1.5, "HSE06, relaxed": -0.97}, "(+1/0)": {"r²SCAN": -0.89, "HSE06": -0.88, "DD-PBE0": -1.26, "HISS": -1.55, "HSE06, relaxed": -0.9}, "(0/−1)": {"r²SCAN": -0.59, "HSE06": -1.02, "DD-PBE0": -1.38, "HISS": -1.44, "HSE06, relaxed": -1.04}}, "those_levels_over_the_valence_edge_eV": {"(+1/−1)": {"r²SCAN": 0.46, "HSE06": 1.37, "DD-PBE0": 1.83, "HISS": 1.73, "HSE06, relaxed": 1.39}, "(+1/0)": {"r²SCAN": 0.32, "HSE06": 1.44, "DD-PBE0": 1.89, "HISS": 1.68, "HSE06, relaxed": 1.46}, "(0/−1)": {"r²SCAN": 0.61, "HSE06": 1.3, "DD-PBE0": 1.77, "HISS": 1.79, "HSE06, relaxed": 1.32}}, "correlation_energy_U,_the_second_electron's_level_less_the_first's_eV": {"r²SCAN": 0.29, "HSE06": -0.14, "DD-PBE0": -0.12, "HISS": 0.11, "HSE06, relaxed": -0.14}, "stablest_of_these_charges_at_the_conduction_edge,_before_any_hop": {"r²SCAN": "−1", "HSE06": "−1", "DD-PBE0": "−1", "HISS": "−1", "HSE06, relaxed": "−1"}, "those_methods_agree_on_it": true, "formation_energy_of_this_site's_bare_vacancy,_before_any_settling_elsewhere,_by_charge_eV": {"+2": {"r²SCAN": 3.79, "HSE06": 4.11, "DD-PBE0": 4.89, "HISS": 5.54, "HSE06, relaxed": 4.17}, "0": {"r²SCAN": 4.02, "HSE06": 3.88, "DD-PBE0": 3.94, "HISS": 4.39, "HSE06, relaxed": 3.88}}, "energy_of_filling_it_from_½N₂,_with_electrons_at_the_conduction_edge_eV": {"from charge 0 to −1": {"r²SCAN": 0.19, "HSE06": 0.08, "DD-PBE0": -0.31, "HISS": -0.66, "HSE06, relaxed": 0.05}, "from charge +2 to −1": {"r²SCAN": 0.41, "HSE06": -0.14, "DD-PBE0": -1.27, "HISS": -1.82, "HSE06, relaxed": -0.24}}, "note_on_the_runs": "A run of rough relaxations has up to four, with the time of all and the steps of the longest.", "run_times": ["rough r²SCAN relaxations of a search, in our DFT code, 33 runs (161 atoms): 55 to 1,980 s each on 4 vCPUs (AMD EPYC, Intel Xeon).", "relaxations with a learned potential, and not DFT, 2 runs (161 atoms): 5 to 8 s each on one shared H100.", "r²SCAN relaxation and single point, in our DFT code, 7 runs (161 atoms): 128 to 654 s each on 8 vCPUs (AMD EPYC, Intel Xeon).", "single points in HSE06, DD-PBE0, HISS, with the search for lower states, in our DFT code, 3 runs (161 atoms): 44 to 121 s each on one H100.", "HSE06 relaxation and single point, in our DFT code, 3 runs (161 atoms): 31 to 60 s each on one H100.", "r²SCAN force constants by finite differences, in our DFT code, 3 runs (161 atoms): 156 to 378 s each on 8 vCPUs (AMD EPYC).", "the molecule N₂ in each method, with its modes, in our DFT code (2 atoms): 119 s on 8 vCPUs (AMD EPYC).", "the molecule O₂ in each method, in our DFT code (2 atoms): 48 s on one H200.", "rough r²SCAN relaxations of a search, in our DFT code (161 atoms): 42 s on 8 vCPUs (AMD EPYC).", "single points in HSE06, DD-PBE0, HISS, with the search for lower states, in our DFT code (161 atoms): 58 s on one H200.", "HSE06 relaxation and single point, in our DFT code (161 atoms): 19 s on one H200.", "single points in r²SCAN, HSE06, DD-PBE0, HISS, with the search for lower states, in our DFT code (161 atoms): 119 s on one H200.", "single points in HSE06, with the search for lower states, in our DFT code (161 atoms): 34 s on one H200."]}